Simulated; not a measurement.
{"formula": "CaSi2", "space_group": "R-3m", "property": "dilute substitutional solute", "of": {"solute": "Ga"}, "method": {"name": "r²SCAN supercell, relaxed in a fixed cell and corrected for its strain", "program": "dft", "known_error": "In pure non-magnetic metals, plain r²SCAN missed 22 measured heats of solution by 0.13 eV on average and up to 0.5, 32 changes of volume by 0.6 Å³ and up to 3.8, with transition metals' the worst, and 18 bindings with a vacancy by 0.07 eV and up to 0.2, and all three heats at saturation were 0.3 to 0.7 eV too high; no compound was checked."}, "notes": ["One atom of Ga took the place of one of Si or Ca in a supercell of 48 atoms that repeats every 10.3 Å, and the atoms were relaxed in the fixed cell. Each of two unlike sites was calculated.", "Only the kinds of vacancy beside the solute were calculated, and the host's commonest may be another."], "values": {"replaces": "Si", "heat_of_solution_from_its_element_eV": -0.11, "chemical_potential_of_the_replaced_atom_for_that_heat_from_its_element_eV": -0.07, "heat_of_solution_at_saturation_eV": 0.28, "change_of_volume_Å3_per_solute_atom": 5.7, "strongest_binding_with_a_neighbouring_vacancy_eV": 0.18, "that_vacancy_is_of": "Si"}, "structure": {"cell": {"a": 3.837, "c": 15.823}, "sites": [["Ca", "3a", 0, 0, 0], ["Si", "6c", 0, 0, 0.197]], "relaxed_in": "r²SCAN", "starting_structure": "a calculated one from the Materials Project"}, "ground_state": {"method": "r²SCAN", "program": "dft", "energy_above_hull_meV_per_atom": 0, "magnetic_order": "none"}, "notes_on_the_results": {"notes": ["Its heat of solution on Si is −0.11 eV, counted from α-Ga (space group Cmce), so dissolving it gives off heat. That is for the growth of the host that favours the solute most, with a chemical potential, counted from the element at 0 K, of −0.07 eV for Si, in equilibrium with solid Ca₃Si₄ from the Materials Project. The heat would be 1.04 eV on Ca, in the growth that favours each. So those differences needn't be site preferences. The Ga prefers the site of Si to that of Ca by 1.28 eV where the host is grown poorest in Si, and the site of Si to that of Ca by 1.08 eV where it is poorest in Ca. At saturation the heat on Si is 0.28 eV, with chemical potentials, counted from the elements at 0 K, of −0.31 eV for Ga and 0.00 eV for Si, in equilibrium with solid CaGaSi (structure by analogy). That heat depends on how stable solid CaGaSi really is, for which only a predicted structure was used. The higher the heat at saturation, the less dissolves.", "With the Ga on Si, relaxing moves the nearest atoms: 3 Si by 0.04 Å outwards. The Ga ends 0.05 Å off the site, and as nearest neighbours has 3 Si at 2.47 Å. By the cell's stress and the host's bulk modulus, each atom of Ga would swell the crystal by 5.7 Å³, or 26% of a mean atom's volume. This state has no moments, and no run started with one on the solute.", "On Ca the Ga would change the volume by −4.4 Å³, and has 8 Si at 3.10 to 3.17 Å.", "Its binding energy with a vacancy of Si at 2.41 Å is 0.18 eV, so they attract. There the Ga, which is on Si, moves 0.09 Å away from the empty site. That is counted from the solute and the vacancy in cells of their own, with every cell corrected for its strain.", "No site between the atoms was calculated. Each cell was relaxed again after the Ga, or a lone vacancy's neighbour, had been pushed 0.3 Å off its place, so that no symmetry could hold it. That gained no more than 0.02 eV. A lower form may still have been missed. Zero-point motion and the entropy of vibrations are left out."]}, "run_times": {"this_property": ["Choice of a supercell: 4 s on 16 vCPUs (AMD EPYC).", "r²SCAN single point (3 atoms, 2,800 k-points): 15 s on 16 vCPUs (AMD EPYC).", "r²SCAN single point, 6 runs: from 14 s (3 atoms, 2,800 k-points) to 1.8 min (47 atoms, 175 k-points) on 16 vCPUs (AMD EPYC), summing to 4.6 min.", "r²SCAN relaxation in a fixed cell, 12 runs (3×3×3 k-mesh): from 8 s (48 atoms, 4 steps) to 56 s (47 atoms, 7 steps) on 16 vCPUs (AMD EPYC), summing to 6.1 min.", "Together these used 2.9 vCPU-hours.", "Its runs, timed or not, include those on the perfect crystal, but not any shared ones behind its elements' energies and its competing phases."]}}